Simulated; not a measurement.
{"formula": "CaMgAg4Ga2", "space_group": "R-3m", "property": "Bader charges", "method": {"name": "r²SCAN, with Bader's analysis of the density", "program": "our DFT code", "known_error": "In our tests on over 100 crystals, our DFT code's and VASP's mean charges of an element differed by 0.01 e in the median, and by about 0.3 e at most, in perchlorates, where our DFT code's match a calculation with all the electrons."}, "notes": ["Sites are numbered by element in the order of the structure's list, and are given only where an element's atoms differ by 0.05 e or more.", "A Bader charge is not an oxidation state: in a salt it's usually smaller, and in an alloy it also counts how the atoms share the space.", "Our own script averages the atoms' charges, and gives any maximum of the density on a bond between two like atoms of a non-metal or metalloid to those atoms.", "Electrons between the atoms, as in an electride, count as an atom's unless the density has a maximum there."], "structure": {"cell": {"a": 4.582, "c": 24.943}, "sites": [["Ca", "3a", 0, 0, 0], ["Mg", "3b", 0, 0, 0.5], ["Ag", "6c", 0, 0, 0.1294], ["Ag", "6c", 0, 0, 0.3944], ["Ga", "6c", 0, 0, 0.2486]], "relaxed_in": "r²SCAN", "starting_structure": "a calculated one from the Alexandria database"}, "values": {"mean_charges_e": {"Ca": 1.39, "Mg": 1.59, "Ag": -0.69, "Ga": -0.1}, "charges_of_unlike_sites_e": {"Ag1": -0.65, "Ag2": -0.73}, "mean_basin_volumes_Å3": {"Ca": 13.6, "Mg": 5.9, "Ag": 23.2, "Ga": 19.4}}, "ground_state": {"method": "r²SCAN", "program": "our DFT code", "energy_above_hull_meV_per_atom": 124, "magnetic_order": "none"}, "run_times": {"this_property": ["Our DFT code, r²SCAN single point with Bader charges (8 atoms, 722 k-points): 43 s on 4 vCPUs (Intel Xeon)."]}}